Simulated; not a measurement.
{"formula": "Ca2AsPO7", "space_group": "Cm", "property": "elastic stiffness", "method": {"name": "r²SCAN, from the stresses under strains of about 1% with the atoms relaxed, at 0 K", "program": "dft", "known_error": "In our tests of r²SCAN on semiconductors and insulators without moments, the bulk modulus was typically 6% from the measured one (167 crystals), and the shear modulus 4%, mostly too high (57)."}, "notes": ["The constants are the independent ones, in Voigt's notation, with x along a and y in the plane of a and b.", "The first three moduli are a polycrystal's, as Hill's means of Reuss's and Voigt's bounds, and they give the sound speeds and the Debye temperature. The hydrostatic bulk modulus is a single crystal's, in the limit of zero pressure. The minimum conductivity is Cahill's estimate of what vibrations alone would carry in the same solid fully disordered, at high temperature, and isn't the crystal's.", "An elastically stable crystal can still have unstable vibrations.", "The remaining notes are on the crystal's structure and ground state.", "The gap in r²SCAN is typically 20 to 30% too narrow, by our tests."], "caution": "Some of these results are doubtful; see the notes after them.", "structure": {"cell": {"a": 6.946, "b": 9.217, "c": 4.781, "beta": 100.84}, "sites": [["Ca", "4b", 0, 0.1928, 0], ["As", "2a", 0.2847, 0, 0.5874], ["P", "2a", 0.7253, 0, 0.4142], ["O", "2a", 0.148, 0, 0.2635], ["O", "2a", 0.5294, 0, 0.5433], ["O", "2a", 0.8857, 0, 0.6808], ["O", "4b", 0.2276, 0.363, 0.2344], ["O", "4b", 0.2668, 0.1523, 0.7683]], "relaxed_in": "r²SCAN", "starting_structure": "a calculated one from the Open Quantum Materials Database"}, "values": {"bulk_modulus_GPa": 85.4, "shear_modulus_GPa": 39.5, "young_modulus_GPa": 103, "poisson_ratio": 0.3, "elastically_stable": true, "elastic_constants_GPa": {"C11": 161, "C12": 42.5, "C13": 59.0, "C22": 131, "C23": 80.4, "C33": 127, "C44": 57.8, "C55": 55.6, "C66": 35.3, "C15": -7.1, "C25": 29.0, "C35": 11.1, "C46": 23.9}, "density_g_per_cm3": 3.29, "hydrostatic_bulk_modulus_GPa": 83.9, "bulk_modulus_bounds_GPa": [83.9, 87.0], "shear_modulus_bounds_GPa": [33.6, 45.5], "universal_anisotropy_index": 1.8, "bulk_over_shear_modulus": 2.16, "young_moduli_along_x_y_z_GPa": [129, 70.3, 70.3], "linear_compressibilities_along_x_y_z_per_TPa": [3.55, 5.17, 3.19], "longitudinal_sound_speed_km_per_s": 6.48, "transverse_sound_speed_km_per_s": 3.47, "mean_sound_speed_km_per_s": 3.87, "debye_temperature_K": 482, "minimum_lattice_thermal_conductivity_W_per_m_K": 1.3}, "ground_state": {"method": "r²SCAN", "program": "dft", "energy_above_hull_meV_per_atom": 25, "magnetic_order": "none"}, "notes_on_the_results": {"notes": ["The crystal is so anisotropic that its polycrystal's shear modulus, and what follows from that, is only a rough guide."]}, "run_times": {"this_property": ["r²SCAN relaxation in a fixed cell for the elastic constants, 9 runs (11 atoms, 144 k-points): from 8 s (1 step) to 35 s (7 steps) on 16 vCPUs (AMD EPYC), summing to 3.0 min."]}}